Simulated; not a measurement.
{"material": "A free film of tetragonal (P4₂/nmc) Hf0.5Zr0.5O2 with (101) faces, 8 layers of cations thick, with its lattice free, bare", "series": ["A free film of tetragonal (P4₂/nmc) Hf0.5Zr0.5O2 with (101) faces, 8 layers of cations thick, bare. What changes is the strain.", "A free film of tetragonal (P4₂/nmc) Hf0.5Zr0.5O2 with (101) faces, with its lattice free, bare. What changes is the thickness.", "A free film of a compound in the phase tetragonal (P4₂/nmc) with (101) faces, 8 layers of cations thick, with its lattice free, bare. What changes is the compound.", "A free film of Hf0.5Zr0.5O2 with faces that come from the fluorite cube's {111}, 8 layers of cations thick, with its lattice free, bare. What changes is the phase and its face."], "method": "Plane-wave PAW DFT in VASP 6.6.1, with static nuclei and a 600 eV cutoff, on a neutral periodic film of Hf16Zr16O64 with 14 Å of vacuum and a dipole correction. It was cut from the crystal's r²SCAN+rVV10 structure (indexed on a cell of 3.580, 3.580 and 5.181 Å at 90.0°, 90.0° and 90.0°), with a face of 7.159 × 7.243 Å at 60.4°. Hf and Zr fill alternate planes, which cross the film. Energies are on a 1×2 k-mesh that is shifted off Γ. Levels are on a 2×2 one with Γ, which can miss a band's edge, and so are HSE06's energies, as differences from r²SCAN+rVV10's. One-shot HSE06 is HSE06's energy and levels on r²SCAN+rVV10's orbitals, without self-consistency. There is no vibrational energy, substrate or electrode. It began as the film that was found at that lattice with the help of the learned potential PET-MAD, whose search is in its own record, and r²SCAN+rVV10 then relaxed its atoms and its face's cell, with steps from PET-MAD. Areas are those before that, and its bonds are compared with the crystal's with that strain undone. Every atom was free, with no symmetry. The other functionals' values are single points on that structure and on its crystal's. By our own marks, a film keeps its phase if at most a twentieth of its middle layers' bonds break, as few are new, and as vectors they lie within 0.3 Å of the crystal's on average, and keep 40% of the differences between their lengths. A bond that moves by over 1.2 Å counts as broken.", "known_errors": ["r²SCAN+rVV10's bare surface energies, as means over Wulff shapes, against 17 measured on oxides, nearly all by calorimetry on powders: 28% off on average (our mark is 25%), and 7 are too large in size; the changes between them are 79% off (mark 50%), and 37 of 49 go the right way. This missed our marks. The measurements disagree too: monoclinic ZrO2 has 3.45 J/m² by its heat of solution (Radha et al., 2009), and 1.93 by that of adsorbing water (Drazin and Castro, 2015).", "r²SCAN+rVV10's shifts of the outer atoms, against 18 from diffraction on TiO2, Al2O3, MgO and ZnO: 64% off on average (our mark is 40%), and 12 are too large in size; 16 of 18 have the right sign. This missed our marks.", "The crystals' ionisation energies in HSE06, one-shot or self-consistent, against 9 from photoemission on oxides and GaN: 7% off on average (our mark is 10%), and 3 are too large in size; the changes between them are 71% off (mark 50%), and 24 of 27 go the right way. This missed our marks.", "A search with twice the effort, from another seed, found a lower form, by over 0.02 J/m², in 0 of 40 bare films that keep their phase. The largest gain was 0.00 J/m², or 0% of their mean surface energy.", "The records give the forms so found, but a film with no such start may have missed as much.", "In PBEsol, Quantum ESPRESSO's energies for each area differ from VASP's by 1.1% on average, in 82 of our bare films.", "On average over the 306 of our bare Hf0.5Zr0.5O2 films that had both, one-shot HSE06 differs from self-consistent HSE06 by 0.2% in the energy for each area, +0.05 eV (+0.6%) in the ionisation energy and +0.13 eV (+2.4%) in the gap."], "thickness_at_the_crystal's_density_nm": 2.36, "energies": {"about": "The film's energy over that of its crystal, for the area of its two faces, so it's their mean.", "surface_energy_J_per_m2": {"r²SCAN+rVV10": 1.4, "r²SCAN": 1.193, "PBEsol": 1.098, "LDA": 1.244, "one-shot HSE06": 1.064, "spread_as_percent_of_the_main_value": 24}, "the_compound's_usual_phase": "monoclinic (P2₁/c)", "the_film's_energy_over_that_phase's_crystal_meV_per_cation": {"r²SCAN+rVV10": 341.0, "r²SCAN": 324.0, "PBEsol": 299.7, "LDA": 303.4, "one-shot HSE06": 313.0}, "its_own_crystal's_part_of_that_meV_per_cation": {"r²SCAN+rVV10": 94.9, "r²SCAN": 114.1, "PBEsol": 106.6, "LDA": 84.7, "one-shot HSE06": 125.9}}, "r²SCAN+rVV10_stress": {"principal_strains_percent": [-1.71, -2.79], "energy_gained_by_freeing_the_lattice_meV_per_cation": 19.1}, "levels_eV": {"the_top's_vacuum_over_the_bottom's": {"r²SCAN+rVV10": -0.25, "r²SCAN": -0.25, "PBEsol": -0.23, "LDA": -0.23}, "about_the_edges": "Against the vacuum beside each face. The film's own edges are its last filled and first empty levels, wherever in the film they lie. The crystal's edges are those of the bulk, placed by the mean potential at the middle layers' cations, so they leave out surface states and confinement.", "the_film's_own_edges": {"r²SCAN+rVV10": {"top": {"ionisation_energy": 7.11, "electron_affinity": 2.8}, "bottom": {"ionisation_energy": 7.36, "electron_affinity": 3.05}, "gap": 4.31}, "one-shot HSE06": {"top": {"ionisation_energy": 7.86, "electron_affinity": 2.29}, "bottom": {"ionisation_energy": 8.11, "electron_affinity": 2.55}, "gap": 5.56}}, "the_crystal's_edges": {"r²SCAN+rVV10": {"top": {"ionisation_energy": 7.59, "electron_affinity": 2.76}, "bottom": {"ionisation_energy": 7.84, "electron_affinity": 3.02}, "gap": 4.82}, "one-shot HSE06": {"top": {"ionisation_energy": 8.29, "electron_affinity": 2.26}, "bottom": {"ionisation_energy": 8.54, "electron_affinity": 2.51}, "gap": 6.03}}}, "r²SCAN+rVV10_structure": {"about": "Coordinations are Hoppe's effective ones, with their weighted bond lengths. An anion's charge is Bader's, with its hydrogens'. A face's anions are those down to 1.2 Å under its outer layer of cations.", "space_group_within_0.05_A": "Pm", "its_cut_leaves_two_like_faces": true, "the_crystal": {"coordination": 6.7, "bond_A": 2.15, "bader_charge_e": 2.68, "anions": ["8 O on 4 cations at 2.22 Å, -1.34 e"]}, "layers_of_cations_from_the_top": {"coordination": [6.5, 7.2, 6.8, 6.7, 6.7, 6.8, 7.1, 6.5], "bond_A": [2.163, 2.153, 2.144, 2.139, 2.139, 2.144, 2.151, 2.162], "bader_charge_e": [2.67, 2.69, 2.68, 2.68, 2.68, 2.68, 2.69, 2.68]}, "spacings_between_them_A": [2.966, 3.043, 3.061, 3.067, 3.061, 3.04, 2.974], "their_changes_from_the_crystal's_percent": [0.7, 3.3, 3.9, 4.1, 3.9, 3.2, 1.0], "each_face's_anions_and_any_foreign_ones_inside": {"top": ["4 O on 3 cations at 2.20 Å, -1.34 e", "4 O on 4 cations at 2.19 Å, -1.34 e"], "bottom": ["4 O on 3 cations at 2.19 Å, -1.34 e", "4 O on 4 cations at 2.19 Å, -1.34 e"]}, "cell_A": [[7.037, 0.003, 0.0], [3.521, 6.123, 0.0], [0.0, 0.0, 37.0]], "fractional_positions": {"O": "0.9274 0.6477 0.8107; 0.4274 0.6477 0.8107; 0.9425 0.1162 0.8067; 0.4425 0.1162 0.8067; 0.0895 0.3218 0.7683; 0.5895 0.3218 0.7683; 0.1150 0.7718 0.7632; 0.6150 0.7718 0.7632; 0.2587 0.9836 0.7302; 0.7587 0.9836 0.7302; 0.2835 0.4337 0.7244; 0.7835 0.4337 0.7244; 0.9251 0.6504 0.6893; 0.4251 0.6504 0.6893; 0.9547 0.0915 0.6821; 0.4547 0.0915 0.6821; 0.5938 0.3129 0.6486; 0.0938 0.3129 0.6486; 0.6237 0.7529 0.6410; 0.1237 0.7529 0.6410; 0.7617 0.9770 0.6074; 0.2617 0.9770 0.6074; 0.7962 0.4080 0.5994; 0.2962 0.4080 0.5994; 0.9327 0.6348 0.5662; 0.4327 0.6348 0.5662; 0.4645 0.0712 0.5579; 0.9645 0.0712 0.5579; 0.1013 0.2976 0.5248; 0.6013 0.2976 0.5248; 0.1373 0.7256 0.5166; 0.6373 0.7256 0.5166; 0.7730 0.9540 0.4834; 0.2730 0.9540 0.4834; 0.3050 0.3898 0.4749; 0.8050 0.3898 0.4749; 0.4418 0.6163 0.4419; 0.9418 0.6163 0.4419; 0.4776 0.0446 0.4337; 0.9776 0.0446 0.4337; 0.6140 0.2716 0.4005; 0.1140 0.2716 0.4005; 0.1448 0.7100 0.3923; 0.6448 0.7100 0.3923; 0.7826 0.9343 0.3589; 0.2826 0.9343 0.3589; 0.8164 0.3667 0.3513; 0.3164 0.3668 0.3513; 0.9553 0.5886 0.3178; 0.4553 0.5886 0.3178; 0.4816 0.0361 0.3106; 0.9816 0.0361 0.3106; 0.1229 0.2537 0.2758; 0.6229 0.2537 0.2758; 0.1516 0.6960 0.2699; 0.6516 0.6960 0.2699; 0.2943 0.9098 0.2369; 0.7943 0.9098 0.2369; 0.8179 0.3637 0.2311; 0.3179 0.3637 0.2311; 0.4627 0.5737 0.1935; 0.9627 0.5737 0.1935; 0.4837 0.0301 0.1893; 0.9837 0.0301 0.1893", "Zr": "0.2718 0.9578 0.7874; 0.7718 0.9579 0.7874; 0.6052 0.2905 0.7056; 0.1052 0.2905 0.7056; 0.9427 0.6152 0.6224; 0.4427 0.6152 0.6224; 0.2821 0.9361 0.5394; 0.7821 0.9361 0.5394; 0.6226 0.2549 0.4565; 0.1226 0.2549 0.4565; 0.9632 0.5734 0.3740; 0.4631 0.5734 0.3740; 0.3022 0.8950 0.2929; 0.8022 0.8950 0.2929; 0.1411 0.2184 0.2133; 0.6411 0.2184 0.2133", "Hf": "0.7684 0.4633 0.7859; 0.2684 0.4633 0.7859; 0.1061 0.7884 0.7073; 0.6061 0.7884 0.7073; 0.4455 0.1093 0.6260; 0.9455 0.1093 0.6260; 0.7861 0.4278 0.5436; 0.2861 0.4278 0.5436; 0.6265 0.7466 0.4607; 0.1265 0.7466 0.4607; 0.4661 0.0672 0.3777; 0.9661 0.0672 0.3777; 0.8041 0.3912 0.2945; 0.3041 0.3912 0.2945; 0.1380 0.7229 0.2133; 0.6380 0.7230 0.2133"}}, "run_times": ["a crystal's r²SCAN+rVV10 relaxation in VASP, with steps from PET-MAD, 2 runs (12 atoms): 246 to 255 s each on 16 vCPUs (AMD EPYC).", "a search of the faces with the learned potential PET-MAD, 2 runs (96 atoms): 295 to 675 s each on 16 vCPUs (AMD EPYC, Intel Xeon).", "a film's r²SCAN+rVV10 relaxation in VASP, with steps from PET-MAD, 11 runs (96 atoms): 1,072 to 2,999 s each on 32 vCPUs (AMD EPYC, Intel Xeon).", "relaxations with the learned potential PET-MAD (96 atoms): 98 s on 8 vCPUs (AMD EPYC).", "a film's single points in VASP, in r²SCAN+rVV10, r²SCAN, PBEsol and the LDA, with Bader's charges by critic2 (96 atoms): 1,675 s on 32 vCPUs (AMD EPYC).", "a film's one-shot HSE06 single point in VASP, after one in r²SCAN+rVV10 (96 atoms): 1,905 s on 32 vCPUs (AMD EPYC).", "a crystal's single points in VASP, in r²SCAN+rVV10, r²SCAN, PBEsol and the LDA, with Bader's charges by critic2 (12 atoms): 261 s on 8 vCPUs (AMD EPYC).", "a crystal's one-shot HSE06 single point in VASP, after one in r²SCAN+rVV10, 3 runs (12 atoms): 203 to 313 s each on 8 vCPUs (AMD EPYC).", "a crystal's single points in VASP, in r²SCAN+rVV10, r²SCAN, PBEsol and the LDA, with Bader's charges by critic2, 2 runs (12 atoms): 192 to 322 s each on 16 vCPUs (AMD EPYC)."]}